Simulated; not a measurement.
{"formula": "Y2Pd4InSn", "space_group": "P-3m1", "property": "plasma frequency and Fermi velocity", "method": {"name": "r²SCAN", "program": "The DFT code and BoltzTraP2 26.3.1", "known_error": "In our tests on 28 metals, its plasma frequencies missed the measured ones by 13% in the median and were mostly too high, most of all in the magnets Fe and FeSn, at 1.7 and 2.6 times the measured."}, "notes": ["BoltzTraP2 interpolated the bands from 429 irreducible k-points. The sums over the Fermi surface are at 300 K, without spin–orbit coupling. The plasma frequency is Drude's, unscreened. All electrons are taken to have one mean free path λ, which isn't calculated. Correlations that make electrons heavier are left out."], "values": {"plasma_frequency_eV": 4.95, "rms_fermi_velocity_1e5_m_per_s": 5.76, "resistivity_times_mean_free_path_1e-16_ohm_m2": 12.5, "lowest_plasma_frequency_eV": 3.49, "highest_plasma_frequency_eV": 5.53, "resistivity_times_mean_free_path_along_best_axis_1e-16_ohm_m2": 10.4, "resistivity_times_mean_free_path_along_worst_axis_1e-16_ohm_m2": 20.9}, "structure": {"cell": {"a": 4.567, "c": 8.93}, "sites": [["Y", "2d", "1/3", "2/3", 0.2498], ["Pd", "2d", "1/3", "2/3", 0.5861], ["Pd", "2d", "1/3", "2/3", 0.9162], ["In", "1a", 0, 0, 0], ["Sn", "1b", 0, 0, 0.5]], "relaxed_in": "r²SCAN", "starting_structure": "a calculated one from the Open Quantum Materials Database"}, "ground_state": {"method": "r²SCAN", "program": "dft", "energy_above_hull_meV_per_atom": 1, "magnetic_order": "none"}, "notes_on_the_results": {"notes": ["The plasma frequency is 5.53 eV in the ab plane and 3.49 along c, with a root mean square of 4.95. On their own k-mesh, these sums have 0.57 states per eV and atom at the Fermi level.", "The resistivity times λ is 10.4 × 10⁻¹⁶ Ω m² in the ab plane and 20.9 along c, with a harmonic mean of 12.5."]}, "run_times": {"this_property": ["r²SCAN single point with band energies (8 atoms, 375 k-points, bands at 69 k-points): 19 s on 4 vCPUs (AMD EPYC).", "r²SCAN single point with band energies, 4 runs (8 atoms, 375 k-points): from 11 s (bands at 192 k-points) to 16 s (bands at 320 k-points) on 16 vCPUs (AMD EPYC), summing to 52 s.", "BoltzTraP2, band interpolation and Boltzmann transport, 3 runs (8 atoms, 6 bands): from 6 s (69 irreducible k-points) to 8 s (429 irreducible k-points) on 4 vCPUs (Intel Xeon), summing to 21 s.", "Together these used 17 vCPU-minutes."]}}